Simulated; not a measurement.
{"formula": "Bi2O2Te", "space_group": "I4/mmm", "property": "core-level shift in X-ray photoemission", "of": {"line": "Bi 4f", "reference": "bismuth, in space group 166"}, "method": {"name": "r²SCAN without spin–orbit coupling, with a core electron taken out of one atom in a supercell of 45 atoms, and the valence electrons relaxed (ΔSCF). Our own script subtracts the reference crystal's result", "program": "VASP 6.6.1, with our DFT code and pydefect 0.10.1 for a charged supercell's images", "known_error": "In our tests on 16 lines of oxides with a gap, 11 shifts were 0.4 to 1.5 eV above the measured ones, by 1.1 on average, and the others, which were Ti's and those of the narrow-gap Bi₂O₂Se, were up to 0.8 below them."}, "notes": ["The hole leaves the supercell charged. The screening part includes a correction of +0.16 eV for its periodic images, with the electrons' permittivity of 10.6 to 14.7 that our DFT code gives in r²SCAN.", "Counted from the valence band's top, as the known error's measurements of such crystals are too, a shift tells as much of that top as of the atom's charge. Counted from the Fermi level, as most spectra are, the line would lie higher by up to that top's real distance from the conduction band. The top is r²SCAN's, whose error differs between kinds of state, so a small shift between two crystals with unlike tops may be the functional's.", "If the valence band's top is mainly of the p states of Te, spin–orbit coupling would raise it, and the shift with it, by tenths of an eV.", "A positive shift is a higher binding energy than the reference's. The initial-state part is from the level's depth in the ground state, and the screening part is positive where the hole is screened less well than in the reference. Satellites, vibrations and surfaces are left out.", "The level's depth is from the crystal's own cell, and the screening part from two runs of the supercell with the same settings, with the hole and without. There the hole's atom is a species of its own, and the others may have softer PAW files.", "The reference was calculated at its measured structure.", "The remaining notes are on the crystal's structure and ground state.", "Without spin–orbit coupling, the gap in r²SCAN of a compound of Pb, Bi or Po can be far wider than the real one, as it is in PbTe and Bi₂Te₃.", "With spin–orbit coupling a gap in r²SCAN is usually too narrow, so it needn't be nearer the real one than the gap without."], "caution": "Some of these results are doubtful; see the notes after them.", "values": {"binding_energy_from_the_valence_band_top_eV": 158.46, "binding_energy_shift_eV": 1.46, "initial_state_part_eV": 0.89, "screening_part_eV": 0.57, "counted_from": "the valence band's top", "reference_counted_from": "the Fermi level"}, "structure": {"cell": {"a": 3.989, "c": 12.79}, "sites": [["Bi", "4e", 0, 0, 0.3458], ["O", "4d", 0, 0.5, 0.25], ["Te", "2a", 0, 0, 0]], "relaxed_in": "r²SCAN", "starting_structure": "a calculated one from the Materials Project"}, "ground_state": {"method": "r²SCAN", "program": "our DFT code", "energy_above_hull_meV_per_atom": 0, "magnetic_order": "none"}, "notes_on_the_results": {"notes": ["In r²SCAN, whose gaps are usually too narrow, the hole pulls an empty level down to the valence band, and 0.2 electrons fall into it. That makes the energy less sure than usual. If a real hole does so too, its line has satellites, and this is the energy of its best screened part.", "In the supercell of the reference, bismuth, the hole raises the Fermi level by 0.3 eV, so these energies may all be too low by up to that much."]}, "run_times": {"this_property": ["Our DFT code, r²SCAN DFPT permittivity and Born charges with their ground state (5 atoms, 400 k-points, 1,600-point k-mesh for the density and further k-points of its own for the field's response): 28 s on 16 vCPUs (AMD EPYC).", "pydefect, image-charge correction: 2 s on 4 vCPUs (AMD EPYC).", "Its runs, timed or not, include those on its reference."]}}